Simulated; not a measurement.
{"formula": "Ti3VZn2", "space_group": "Cmmm", "property": "electric field gradients and quadrupole couplings", "method": {"name": "r²SCAN", "program": "dft", "known_error": "In our tests on 74 crystals, none a known magnet or with a U, 83 quadrupole couplings lay typically 10% from the measured ones, but small ones can be far off, and in four salts with nearly degenerate d orbitals Fe's Mössbauer splittings were mostly 1.6 to 3 times too large."}, "notes": ["The gradients are for atoms at rest. Vzz is the tensor's principal value of largest size. A coupling is the size of eQVzz/h, for the isotope's tabulated quadrupole moment Q (Stone, IAEA, INDC(NDS)-0833, 2021). A site's number counts its element's sites in the structure's order.", "The gradients are those of the magnetic state, whose order, uneven filling of the orbitals or slight distortion can give a site a gradient or an asymmetry that the structure's symmetry forbids. Where it makes a site's atoms differ, the largest is given. An NQR line leaves out the hyperfine field of that order, which would split it.", "The remaining notes are on the crystal's structure and ground state.", "r²SCAN can give a metal moments that are too large, or that the real one lacks, and can choose the wrong order."], "caution": "Some of these results are doubtful; see the notes after them.", "structure": {"cell": {"a": 4.449, "b": 13.31, "c": 6.303}, "sites": [["Ti", "4k", 0, 0, 0.2434], ["Ti", "8n", 0, 0.3318, 0.2442], ["V", "4i", 0, 0.1674, 0], ["Zn", "2b", 0.5, 0, 0], ["Zn", "2c", 0.5, 0, 0.5], ["Zn", "4j", 0, 0.1659, 0.5]], "relaxed_in": "r²SCAN", "starting_structure": "a calculated one from the Alexandria database"}, "values": {"sites": {"Ti1": {"Vzz_1e21_V_per_m2": 1.18, "asymmetry": 0.22, "isotope": "49Ti", "quadrupole_coupling_size_MHz": 7.04, "highest_NQR_line_MHz": 1.5}, "Ti2": {"Vzz_1e21_V_per_m2": 0.77, "asymmetry": 0.01, "isotope": "49Ti", "quadrupole_coupling_size_MHz": 4.58, "highest_NQR_line_MHz": 0.981}, "V": {"Vzz_1e21_V_per_m2": 2.01, "asymmetry": 0.01, "Vzz_axis": "along c", "isotope": "51V", "quadrupole_coupling_size_MHz": 2.53, "highest_NQR_line_MHz": 0.542}, "Zn1": {"Vzz_1e21_V_per_m2": 2.84, "asymmetry": 0.14, "isotope": "67Zn", "quadrupole_coupling_size_MHz": 8.38, "highest_NQR_line_MHz": 2.5}, "Zn2": {"Vzz_1e21_V_per_m2": -1.82, "asymmetry": 0.02, "isotope": "67Zn", "quadrupole_coupling_size_MHz": 5.38, "highest_NQR_line_MHz": 1.61}, "Zn3": {"Vzz_1e21_V_per_m2": -2.93, "asymmetry": 0.22, "isotope": "67Zn", "quadrupole_coupling_size_MHz": 8.64, "highest_NQR_line_MHz": 2.57}}}, "ground_state": {"method": "r²SCAN", "program": "dft", "energy_above_hull_meV_per_atom": 8, "magnetic_order": "antiferromagnetic"}, "notes_on_the_results": {"notes": ["By Löwdin's projections, V's d orbitals hold 4.00 electrons, and dxy + dx²−y² − (dxz + dyz)/2 − dz² is +0.01, with z along the axis of Vzz. These counts move charge from anions to cations, so they compare only between sites with like neighbours, and to about 0.03 electron. A positive imbalance makes Vzz more positive, but uneven p orbitals, which aren't counted, often outweigh it.", "At Ti1, Ti2, Zn1, Zn2 and Zn3, a coarser mesh of k-points may change the gradient by up to a quarter, or by 0.04 × 10²¹ V/m² where it is small."]}, "run_times": {"this_property": ["r²SCAN single point with electric field gradients, 2 runs (24 atoms, spin-polarised): 57 s (288 k-points) and 89 s (576 k-points) on 16 vCPUs (AMD EPYC).", "r²SCAN single point (24 atoms, 288 k-points, spin-polarised): 85 s on 16 vCPUs (AMD EPYC).", "Together these used 62 vCPU-minutes."]}}